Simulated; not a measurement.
{"title": "On MgCl₂(10-14), one Mg atom takes 1 DME", "sort": "ligand addition", "process": "A model of a step in thermal atomic layer etching. Materials and reagents are varied systematically, so this pair needn't be a known or workable etch.", "surface": "MgCl₂(10-14). The reacting atom is one of the top Mg atoms, chosen for its low coordination. It starts with 5 Cl as neighbours, of which no Cl is terminal.", "notation": "Each energy is that of its equation's right side less the left, so it's negative where energy is released. What isn't in square brackets is a gas. DME is 1,2-dimethoxyethane.", "series": [{"series": "On chlorides, heavier halides and chlorinated surfaces, a metal atom takes 1 DME", "what_changes": "the surface", "here": "MgCl₂(10-14)"}, {"series": "On the (10-14) face of a dichloride of the CdCl₂ type, a metal atom takes 1 DME", "what_changes": "the compound", "here": "MgCl₂"}, {"series": "On MgCl₂(10-14), one Mg atom takes 1 of a neutral base", "what_changes": "the ligand", "here": "DME"}], "method": {"slab": "The slab was cut from the crystal, at r²SCAN+rVV10's lattice, as a stoichiometric and nonpolar one whose ending the learned potential PET-MAD chose. Both its sides were relaxed in r²SCAN+rVV10 before its lowest atoms were held. For this record DFT relaxed all but the 18 held atoms of the slab's 72 (Mg₂₄Cl₄₈), in a periodic cell of 13.03 by 13.03 Å at 113° (1.56 nm²) that is 27.5 Å high.", "dft": "Plane-wave PAW DFT in our DFT code, with a cutoff of 570 eV (around which the plane waves fade out), the Γ point alone, Gaussian smearing of 0.02 eV and a dipole correction. Each gas is one molecule in a box, at the same cutoff. Structures were converged on r²SCAN+rVV10's own forces, to 0.03 eV/Å unless a doubt says otherwise, by our optimiser, in which a learned potential only chooses the next point. Each energy is then a single point with a search for lower electronic states, magnetic ones included. The values in HSE06-D3(BJ), rev-vdW-DF2, RPBE and ωB97M-V are such single points on r²SCAN+rVV10's structures, and not those methods' own minima or saddles. RPBE has no dispersion term, so can put a state that dispersion binds, as it does a large adsorbed molecule, far too high.", "search": "Each changed surface was searched with the potential PET-MAD-S 1.6, learned from r²SCAN without spin, with D3(BJ) added, in 144 to 480 relaxations from random starts, short hot dynamics, ligands placed anew and hops of anions. Only forms in which every ligand is whole and bonded to the reacting atom, and no other metal atom has moved by over 1.6 Å, were counted. Those counts include a deeper search, from new starts and with more moves of anions, for the surface without its Mg atom and 2 Cl. The vacancy was also searched without the limit on moves, which gained 0.1 eV at most. Molecules' shapes and spins were searched with the learned potential OrbMol-v2. DFT relaxed the lowest one or few of each, and its own lowest is given. A lower form may exist.", "crystal": "The bulk crystal is MgCl₂ in the space group R-3m, relaxed in r²SCAN+rVV10, with a 7×7×7 mesh of k-points."}, "known_errors": ["This sort of step hasn't been checked against measurements on surfaces.", "A search with twice the effort and another seed led DFT to a form of one of the changed surfaces over 0.1 eV lower in 11 of 46 repeated cases (by up to 1.33 eV). Those repeats were made without any deeper search. On halides, slabs with 1.5 to 2.1 times the atoms changed 12 cases' energies by 0.076 eV on average (2.1% of their mean size), and by at most 0.22. VASP, on the same structures and where it found the same total moments, changed 26 cases' energies by 0.035 eV on average (1.3% of their mean size), and by at most 0.18. A finer k-mesh changed 24 cases' energies by 0.007 eV on average (0.2% of their mean size), and by at most 0.08.", "With two or more ligands on the atom, one search alone can miss a far lower form. ", "Molecules and crystals passed our check of the changes between like cases, against measured or tabulated enthalpies, which include the vibrations that these energies lack. r²SCAN+rVV10's mean errors, with their shares of the enthalpies' mean size, were 0.17 eV (5%) for 19 sublimations of halides, 0.10 eV (9%) for 13 gaseous dimers and adducts, 0.31 eV (33%) for 9 gas reactions that each exchange two to four F for Cl (half of it from InF₃ alone) and 0.33 eV (35%) for 4 reactions that form gaseous acetylacetonates. In the first two groups its values mostly lie above the enthalpies. On r²SCAN+rVV10's structures the four shares were 4, 8, 50 and 52% in HSE06-D3(BJ); 11, 10, 39 and 46% in rev-vdW-DF2; 43, 42, 41 and 53% in RPBE; 4, 5, 35 and 24% in ωB97M-V.", "Energies are electronic ones, extrapolated to no smearing, with no zero-point, thermal or entropy terms and no spin–orbit coupling. They hold for this slab and coverage, and the slab's size wasn't varied for this case.", "These are differences between minima. No barrier was calculated, nor any decomposition of the ligands, and each gas is the one written molecule, though some would condense or form larger ones."], "values": [{"quantity": "energy to take up the last ligand", "definition": "[the starting surface] + DME → [the surface with 1 DME on its Mg atom]", "eV": {"r²SCAN+rVV10": -1.36, "HSE06-D3(BJ)": -1.28, "rev-vdW-DF2": -1.2, "RPBE": -0.22, "ωB97M-V": -1.45}, "agreement": "The 4 methods with dispersion agree on the sign, and span 0.25 eV, or 18% of r²SCAN+rVV10's value. RPBE, without dispersion, has the same sign as r²SCAN+rVV10."}, {"quantity": "energy for the atom to leave with its ligands", "definition": "[the surface with 1 DME on its Mg atom] → [the surface without its Mg atom and 2 Cl] + MgCl₂(DME)", "eV": {"r²SCAN+rVV10": 2.84, "HSE06-D3(BJ)": 2.95, "rev-vdW-DF2": 2.58, "RPBE": 0.97, "ωB97M-V": 2.96}, "agreement": "The 4 methods with dispersion agree on the sign, and span 0.38 eV, or 13% of r²SCAN+rVV10's value. RPBE, without dispersion, has the same sign as r²SCAN+rVV10."}, {"quantity": "energy for the atom to leave as its plain halide", "definition": "[the starting surface] → [the surface without its Mg atom and 2 Cl] + MgCl₂", "eV": {"r²SCAN+rVV10": 3.39, "HSE06-D3(BJ)": 3.48, "rev-vdW-DF2": 3.07, "RPBE": 1.98, "ωB97M-V": 3.39}, "agreement": "The 4 methods with dispersion agree on the sign, and span 0.41 eV, or 12% of r²SCAN+rVV10's value. RPBE, without dispersion, has the same sign as r²SCAN+rVV10."}, {"quantity": "energy of the whole removal from this site", "definition": "[the starting surface] + DME → [the surface without its Mg atom and 2 Cl] + MgCl₂(DME)", "eV": {"r²SCAN+rVV10": 1.48, "HSE06-D3(BJ)": 1.67, "rev-vdW-DF2": 1.38, "RPBE": 0.76, "ωB97M-V": 1.51}, "agreement": "The 4 methods with dispersion agree on the sign, and span 0.29 eV, or 20% of r²SCAN+rVV10's value. RPBE, without dispersion, has the same sign as r²SCAN+rVV10."}, {"quantity": "energy of the whole removal from the bulk crystal", "definition": "[one Mg atom's share of the bulk crystal] + DME → MgCl₂(DME)", "eV": {"r²SCAN+rVV10": 0.8, "HSE06-D3(BJ)": 0.98, "rev-vdW-DF2": 0.73, "RPBE": 0.3, "ωB97M-V": 0.82}, "agreement": "The 4 methods with dispersion agree on the sign, and span 0.25 eV, or 31% of r²SCAN+rVV10's value. RPBE, without dispersion, has the same sign as r²SCAN+rVV10."}], "states": {"about": "All of these are r²SCAN+rVV10's, unless a key names another method. An atom's number is its place in the cell, and a bonded neighbour is any atom within about 1.3 times the sum of the covalent radii. A slab's gap and edges are those of the whole thin slab at its k-points, surface states and underside included, so they aren't the material's own. Where a molecule has no bound empty level, its LUMO is a state of its box. The dipole is the whole cell's, and is positive where its positive end is on top. Numbers differ from state to state. Positions are those of the reacting atom, its ligands and their bonded neighbours, or of the atoms around a vacancy, with the vacuum along +z.", "each": [{"state": "the starting surface", "formula": "Mg₂₄Cl₄₈", "bonded_neighbours_Å": {"Mg24": "Cl66 2.39, Cl61 2.39, Cl48 2.44, Cl58 2.56, Cl59 2.56"}, "bonds_that_tie_it_to_the_surface_Å": {"Mg24": [2.39, 2.39, 2.44, 2.56, 2.56]}, "bader_charges_e": {"Mg24": 1.74}, "gap_eV": {"r²SCAN+rVV10": 6.11, "HSE06-D3(BJ)": 6.69}, "band_edges_from_the_vacuum_eV": {"r²SCAN+rVV10": {"highest_filled": -7.84, "lowest_empty": -1.73}, "HSE06-D3(BJ)": {"highest_filled": -8.43, "lowest_empty": -1.74}}, "dipole_e_Å": 0.01, "positions_Å": "Mg24 9.83 1.74 13.87; Cl48 9.98 1.96 11.45; Cl58 9.31 4.24 13.98; Cl59 12.34 2.24 13.98; Cl61 10.53 -0.49 14.39; Cl66 7.51 1.51 14.39"}, {"state": "the surface with 1 DME on its Mg atom", "formula": "Mg₂₄C₄H₁₀O₂Cl₄₈", "other_starts_relaxed_by_dft_lie_higher_by_eV": [0.06, 0.07, 0.22], "bonded_neighbours_Å": {"Mg24": "O73 2.26, Cl66 2.39, Cl61 2.44, Cl58 2.53, Cl48 2.62, Cl59 2.64"}, "bonds_that_tie_it_to_the_surface_Å": {"Mg24": [2.39, 2.44, 2.53, 2.62, 2.64]}, "ligands'_bonds_to_metal_atoms_Å": ["DME: O73–Mg24 2.26, O77–Mg23 2.11"], "rise_from_its_starting_place_Å": 0.33, "bader_charges_e": {"Mg24": 1.75, "O73": -1.16, "O77": -1.19, "sum over the ligands": -0.02}, "gap_eV": {"r²SCAN+rVV10": 6.01, "HSE06-D3(BJ)": 6.53}, "band_edges_from_the_vacuum_eV": {"r²SCAN+rVV10": {"highest_filled": -6.52, "lowest_empty": -0.51}, "HSE06-D3(BJ)": {"highest_filled": -7.12, "lowest_empty": -0.59}}, "dipole_e_Å": 1.14, "positions_Å": "Mg23 6.88 3.83 14.09; Mg24 9.83 1.85 14.20; Cl48 10.01 1.95 11.59; Cl58 9.43 4.34 13.95; Cl59 12.43 2.25 13.99; Cl61 10.58 -0.45 14.51; Cl66 7.48 1.48 14.00; O73 9.73 2.16 16.43; C74 10.96 1.84 17.10; C75 8.74 2.37 17.45; C76 7.37 2.79 16.95; O77 7.35 3.96 16.14; C78 7.94 5.11 16.77; H79 10.85 0.90 17.65; H80 11.24 2.65 17.78; H81 11.73 1.72 16.34; H82 8.60 1.44 18.01; H83 9.13 3.12 18.15; H84 6.91 2.01 16.35; H85 6.76 2.96 17.85; H86 7.71 5.97 16.15; H87 7.49 5.24 17.76; H88 9.02 5.00 16.85"}, {"state": "DME", "formula": "C₄H₁₀O₂", "bader_charges_e": {"O5": -1.12}}, {"state": "the surface without its Mg atom and 2 Cl", "formula": "Mg₂₃Cl₄₆", "bonded_neighbours_Å": {"Cl46": "Mg20 2.39, Mg17 2.39", "Cl63": "Mg23 2.30, Mg17 2.50", "Cl57": "Mg15 2.29, Mg20 2.50", "Mg17": "Cl46 2.39, Cl63 2.50, Cl49 2.51, Cl56 2.58, Cl44 2.59, Cl32 2.61", "Mg23": "Cl63 2.30, Cl62 2.34, Cl56 2.39, Cl54 2.40", "Mg15": "Cl57 2.29, Cl59 2.34, Cl47 2.39, Cl58 2.40", "Cl56": "Mg23 2.39, Mg14 2.50, Mg17 2.58", "Mg14": "Cl44 2.46, Cl31 2.47, Cl40 2.47, Cl56 2.50, Cl41 2.53, Cl54 2.54"}, "gap_eV": {"r²SCAN+rVV10": 5.61, "HSE06-D3(BJ)": 6.21}, "dipole_e_Å": 0.23, "positions_Å": "Mg14 6.40 6.47 11.41; Mg15 13.34 -0.01 13.90; Mg17 9.42 4.27 11.63; Mg23 6.79 4.21 13.86; Cl46 9.98 1.95 11.47; Cl56 6.86 4.01 11.48; Cl57 12.39 2.07 14.11; Cl63 9.07 4.16 14.10"}, {"state": "MgCl₂(DME)", "formula": "MgC₄H₁₀O₂Cl₂", "other_starts_relaxed_by_dft_lie_higher_by_eV": [0.07], "bonded_neighbours_Å": {"Mg1": "O4 2.08, O8 2.10, Cl3 2.23, Cl2 2.24"}, "bader_charges_e": {"Mg1": 1.73, "Cl2": -0.87, "Cl3": -0.87, "O4": -1.19, "O8": -1.18}, "homo_lumo_gap_eV": {"r²SCAN+rVV10": 5.99, "HSE06-D3(BJ)": 6.33}, "positions_Å": "Mg1 7.95 7.92 10.10; Cl2 8.76 6.32 11.44; Cl3 6.13 9.20 9.93; O4 8.34 7.41 8.12; C5 7.28 7.27 7.17; C6 9.47 8.13 7.60; C7 10.44 8.31 8.74; O8 9.72 8.99 9.78; C9 10.55 9.30 10.91; H10 6.49 6.70 7.65; H11 6.90 8.26 6.89; H12 7.65 6.73 6.29; H13 9.13 9.10 7.22; H14 9.93 7.55 6.79; H15 10.79 7.35 9.12; H16 11.29 8.92 8.42; H17 10.93 8.37 11.36; H18 9.93 9.82 11.63; H19 11.38 9.94 10.59"}, {"state": "MgCl₂", "formula": "MgCl₂", "bonded_neighbours_Å": {"Mg1": "Cl3 2.17, Cl2 2.17"}, "bader_charges_e": {"Mg1": 1.7, "Cl3": -0.85}}]}, "run_times": ["r²SCAN+rVV10 relaxation in our DFT code, with the learned potential PET-MAD choosing the steps, 7 runs (69 to 88 atoms): 32 to 251 s each on 16 vCPUs (AMD EPYC, Intel Xeon).", "r²SCAN+rVV10 single point in our DFT code, with a search for lower electronic states, 7 runs (69 to 88 atoms): 41 to 87 s each on 16 vCPUs (AMD EPYC, Intel Xeon).", "search for low forms with the learned potential PET-MAD and D3(BJ), 5 runs (69 to 88 atoms): 631 to 1,214 s each on 16 vCPUs (AMD EPYC, Intel Xeon).", "search for low forms with the learned potential PET-MAD and D3(BJ) (72 atoms): 711 s on 32 vCPUs (AMD EPYC).", "rev-vdW-DF2 single point in our DFT code, with a search for lower electronic states, 4 runs (69 to 88 atoms): 30 to 244 s each on 16 vCPUs (AMD EPYC).", "RPBE single point in our DFT code, with a search for lower electronic states, 4 runs (69 to 88 atoms): 20 to 37 s each on 16 vCPUs (AMD EPYC).", "HSE06-D3(BJ) single point in our DFT code, with a search for lower electronic states, 3 runs (69 to 72 atoms): 12 to 16 s each on one H200.", "ωB97M-V single point in our DFT code, with a search for lower electronic states, 3 runs (69 to 72 atoms): 26 to 29 s each on one H200.", "HSE06-D3(BJ) single point in our DFT code, with a search for lower electronic states (88 atoms): 424 s on 16 vCPUs (Intel Xeon).", "ωB97M-V single point in our DFT code, with a search for lower electronic states (88 atoms): 959 s on 16 vCPUs (Intel Xeon).", "search for a molecule's low forms with the learned potential OrbMol-v2, 3 runs (3 to 19 atoms): 8 to 36 s each on 8 vCPUs (AMD EPYC, Intel Xeon).", "r²SCAN+rVV10 relaxation of a molecule in our DFT code, with the learned potential OrbMol-v2 choosing the steps, 4 runs (3 to 19 atoms): 14 to 48 s each on 16 vCPUs (AMD EPYC, Intel Xeon).", "r²SCAN+rVV10 single point of a molecule in our DFT code, with a search for lower electronic states, 4 runs (3 to 19 atoms): 36 to 173 s each on 8 vCPUs (AMD EPYC, Intel Xeon).", "rev-vdW-DF2 single point of a molecule in our DFT code, with a search for lower electronic states, 3 runs (3 to 19 atoms): 24 to 63 s each on 8 vCPUs (AMD EPYC).", "RPBE single point of a molecule in our DFT code, with a search for lower electronic states, 3 runs (3 to 19 atoms): 12 to 67 s each on 8 vCPUs (AMD EPYC, Intel Xeon).", "HSE06-D3(BJ) single point of a molecule in our DFT code, with a search for lower electronic states (16 atoms): 13 s on one H200.", "ωB97M-V single point of a molecule in our DFT code, with a search for lower electronic states (16 atoms): 20 s on one H200.", "HSE06-D3(BJ) single point of a molecule in our DFT code, with a search for lower electronic states (19 atoms): 62 s on 16 vCPUs (Intel Xeon).", "ωB97M-V single point of a molecule in our DFT code, with a search for lower electronic states (19 atoms): 133 s on 16 vCPUs (AMD EPYC).", "HSE06-D3(BJ) single point of a molecule in our DFT code, with a search for lower electronic states (3 atoms): 25 s on 8 vCPUs (AMD EPYC).", "ωB97M-V single point of a molecule in our DFT code, with a search for lower electronic states (3 atoms): 52 s on 8 vCPUs (AMD EPYC).", "r²SCAN+rVV10 single point of the bulk crystal in our DFT code, with a search for lower electronic states (3 atoms): 4 s on 16 vCPUs (AMD EPYC).", "rev-vdW-DF2 single point of the bulk crystal in our DFT code, with a search for lower electronic states (3 atoms): 4 s on 16 vCPUs (AMD EPYC).", "RPBE single point of the bulk crystal in our DFT code, with a search for lower electronic states (3 atoms): 4 s on 16 vCPUs (AMD EPYC).", "HSE06-D3(BJ) single point of the bulk crystal in our DFT code, with a search for lower electronic states (3 atoms): 69 s on 16 vCPUs (AMD EPYC).", "ωB97M-V single point of the bulk crystal in our DFT code, with a search for lower electronic states (3 atoms): 16 s on one H200."]}